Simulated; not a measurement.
{"formula": "La6In2Ge", "space_group": "P-62m", "property": "Bader charges", "method": {"name": "r²SCAN, with Bader's analysis of the density", "program": "our DFT code", "known_error": "In our tests on over 100 crystals, our DFT code's and VASP's mean charges of an element differed by 0.01 e in the median, and by about 0.3 e at most, in perchlorates, where our DFT code's match a calculation with all the electrons."}, "notes": ["Sites are numbered by element in the order of the structure's list, and are given only where an element's atoms differ by 0.05 e or more.", "A Bader charge is not an oxidation state: in a salt it's usually smaller, and in an alloy it also counts how the atoms share the space.", "Our own script averages the atoms' charges, and gives any maximum of the density on a bond between two like atoms of a non-metal or metalloid to those atoms.", "Electrons between the atoms, as in an electride, count as an atom's unless the density has a maximum there.", "The remaining notes are on the crystal's structure and ground state.", "r²SCAN can give a metal moments that are too large, or that the real one lacks, and can choose the wrong order."], "values": {"mean_charges_e": {"La": 0.94, "In": -1.79, "Ge": -2.03}, "charges_of_unlike_sites_e": {"La1": 0.86, "La2": 1.01}, "mean_basin_volumes_Å3": {"La": 30.1, "In": 42.1, "Ge": 35.4}}, "structure": {"cell": {"a": 8.71, "c": 4.565}, "sites": [["La", "3f", 0.2538, 0, 0], ["La", "3g", 0.6025, 0, 0.5], ["In", "2c", "1/3", "2/3", 0], ["Ge", "1b", 0, 0, 0.5]], "relaxed_in": "r²SCAN", "starting_structure": "a calculated one from the Alexandria database"}, "ground_state": {"method": "r²SCAN", "program": "our DFT code", "energy_above_hull_meV_per_atom": 11, "magnetic_order": "ferromagnetic"}, "run_times": {"this_property": ["Our DFT code, r²SCAN single point with Bader charges (9 atoms, 432 k-points, spin-polarised): 58 s on 16 vCPUs (AMD EPYC)."]}}